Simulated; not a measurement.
{"formula": "La2ZrIrP2O2", "space_group": "P-4m2", "property": "relaxed structure and formation energy", "method": {"name": "r²SCAN", "program": "dft", "known_error": "On compounds other than oxides and halides in our tests, it missed measured formation enthalpies by 0.06 eV per atom and volumes by 1.6% on average. Its competing phases and elements may have used any of our builds. Put on one zero, their energies agreed within 0.13 meV per atom in nine of ten, but about one magnetic run in fifty ended in another state."}, "notes": ["A learned potential took the relaxation's first steps, and DFT finished it. No distortion of lower symmetry was looked for, except any that an order of spins or orbitals brings, so the crystal may be unstable against one.", "The values with spin–orbit coupling rest on a further run, with no atom moved. All the others leave it out.", "The hull is built from a list of measured and predicted phases of these elements, in the same method. Most of those were relaxed by a learned potential and then loosely by DFT, which in a few left the potential's cell as it was.", "In our tests the cohesive energies of 22 transition metals missed by 0.4 eV per atom on average, and a compound carries its elements' errors in proportion.", "The states at the Fermi level are averaged over about 0.1 eV.", "A label such as O1 counts that element's sites, in the structure's order.", "Our list of phases has no other structure of this formula, so none was compared."], "values": {"formation_energy_eV_per_atom": -2.305, "energy_above_hull_meV_per_atom": 96, "cohesive_energy_eV_per_atom": 6.45, "band_gap_eV": 0.0, "states_at_fermi_level_per_eV_per_atom": 0.18, "unenhanced_sommerfeld_coefficient_mJ_per_K2_per_mol_of_atoms": 0.43, "density_g_per_cm3": 7.24, "volume_Å3_per_atom": 18.79, "magnetic_order": "none", "formation_energy_with_spin_orbit_eV_per_atom": -2.304, "band_gap_with_spin_orbit_eV": 0.0, "states_at_fermi_level_with_spin_orbit_per_eV_per_atom": 0.18, "dimensions_of_bonding": 3, "is_polar": false, "nearest_neighbours_Å": {"La–O": 2.38, "Ir–P": 2.54, "Zr–P": 2.54}, "neighbours": {"La": "4 O at 2.38 Å, 4 P at 3.39 Å, 4 La at 3.78 Å, 2 Zr at 3.88 Å and 2 Ir at 3.88 Å", "Zr": "4 P at 2.54 Å, 4 Ir at 2.88 Å and 4 La at 3.88 Å [ZrP₄ tetrahedron]", "Ir": "4 P at 2.54 Å and 4 Zr at 2.88 Å [IrP₄ tetrahedron]", "P": "2 Zr at 2.54 Å, 2 Ir at 2.54 Å and 4 La at 3.39 Å", "O1": "4 La at 2.38 Å", "O2": "4 La at 2.38 Å"}, "lowest_mixture_of_other_formulas": [{"formula": "La2Zr2O7", "space_group": "Fd-3m", "share_of_atoms": 0.393, "formation_energy_eV_per_atom": -3.801, "structure_is_from": "the Materials Project"}, {"formula": "LaP", "space_group": "Fm-3m", "share_of_atoms": 0.262, "formation_energy_eV_per_atom": -1.823, "structure_is_from": "the Materials Project"}, {"formula": "ZrIrP", "space_group": "Pnma", "share_of_atoms": 0.161, "formation_energy_eV_per_atom": -1.261, "structure_is_by_analogy": true}, {"formula": "La4Ir8P7", "space_group": "P2_1/m", "share_of_atoms": 0.113, "formation_energy_eV_per_atom": -1.154, "structure_is_by_analogy": true}, {"formula": "LaIrP", "space_group": "P2_13", "share_of_atoms": 0.071, "formation_energy_eV_per_atom": -1.361, "structure_is_from": "Alexandria"}], "energy_above_that_mixture_meV_per_atom": 96}, "structure": {"cell": {"a": 4.077, "c": 9.044}, "sites": [["La", "2g", 0, 0.5, 0.3651], ["Zr", "1a", 0, 0, 0], ["Ir", "1b", 0.5, 0.5, 0], ["P", "2g", 0, 0.5, 0.8327], ["O", "1c", 0.5, 0.5, 0.5], ["O", "1d", 0, 0, 0.5]], "relaxed_in": "r²SCAN", "before_relaxation": {"source": "a calculated one from the Open Quantum Materials Database", "space_group": "P-4m2", "cell": {"a": 4.089, "c": 8.928}, "sites": [["La", "2g", 0, 0.5, 0.3646], ["Zr", "1a", 0, 0, 0], ["Ir", "1b", 0.5, 0.5, 0], ["P", "2g", 0, 0.5, 0.8303], ["O", "1c", 0.5, 0.5, 0.5], ["O", "1d", 0, 0, 0.5]]}}, "notes_on_the_results": {"notes": ["Through its 4 P and 4 O, La shares faces with 4 La, edges with 4 La, 2 Zr and 2 Ir, and corners with 4 La, 4 Zr and 4 Ir. Through its 4 P, Zr shares edges with 4 La and 4 Ir, and corners with 8 La and 4 Zr (Zr–P–Zr 107°). Through its 4 P, Ir shares edges with 4 La and 4 Zr, and corners with 8 La and 4 Ir (Ir–P–Ir 107°).", "The formation energy is relative to double hcp La, ω-Zr (lower in r²SCAN than its usual form), fcc Ir, black P (measured enthalpies usually start from red P or else from white P, which lies higher) and O₂ molecules.", "No lower state came from starting with parallel or opposed spins."]}, "run_times": {"relaxation_and_ground_state": ["The learned potential PET-MAD, first guess at the structure, which DFT may not use (8 atoms): 9 s on 4 vCPUs (Intel Xeon).", "r²SCAN single point, 11 runs: from 8 s (8 atoms, 216 k-points, light settings) to 32 s (16 atoms, 108 k-points, spin-polarised, light settings) on 4 vCPUs (AMD EPYC), summing to 3.3 min.", "r²SCAN single point (16 atoms, 128 k-points, spin-polarised, light settings): 17 s on 16 vCPUs (AMD EPYC).", "r²SCAN relaxation (8 atoms, 294 k-points, 6 steps): 20 s on 4 vCPUs (AMD EPYC).", "r²SCAN single point with band energies (8 atoms, 294 k-points, bands at 148 k-points): 21 s on 4 vCPUs (AMD EPYC).", "r²SCAN single point with density of states (8 atoms, 128 k-points, 1,024-point k-mesh for the density of states): 16 s on 4 vCPUs (AMD EPYC).", "r²SCAN+SOC single point with density of states (8 atoms, 128 k-points, 1,024-point k-mesh for the density of states): 20 s on 16 vCPUs (AMD EPYC).", "Together these used 27 vCPU-minutes."]}}